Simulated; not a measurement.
{"formula": "IrPd4In5", "space_group": "P4/mmm", "property": "plasma frequency and Fermi velocity", "method": {"name": "r²SCAN", "program": "The DFT code and BoltzTraP2 26.3.1", "known_error": "In our tests on 28 metals, its plasma frequencies missed the measured ones by 13% in the median and were mostly too high, most of all in the magnets Fe and FeSn, at 1.7 and 2.6 times the measured."}, "notes": ["BoltzTraP2 interpolated the bands from 1984 irreducible k-points. The sums over the Fermi surface are at 300 K, without spin–orbit coupling. The plasma frequency is Drude's, unscreened. All electrons are taken to have one mean free path λ, which isn't calculated. Correlations that make electrons heavier are left out."], "values": {"plasma_frequency_eV": 6.32, "rms_fermi_velocity_1e5_m_per_s": 9.15, "resistivity_times_mean_free_path_1e-16_ohm_m2": 11.8, "lowest_plasma_frequency_eV": 6.28, "highest_plasma_frequency_eV": 6.4, "resistivity_times_mean_free_path_along_best_axis_1e-16_ohm_m2": 11.3, "resistivity_times_mean_free_path_along_worst_axis_1e-16_ohm_m2": 12.8}, "structure": {"cell": {"a": 3.178, "c": 17.104}, "sites": [["Ir", "1a", 0, 0, 0], ["Pd", "2g", 0, 0, 0.1995], ["Pd", "2g", 0, 0, 0.4002], ["In", "1d", 0.5, 0.5, 0.5], ["In", "2h", 0.5, 0.5, 0.0991], ["In", "2h", 0.5, 0.5, 0.3001]], "relaxed_in": "r²SCAN", "starting_structure": "a calculated one from the Alexandria database"}, "ground_state": {"method": "r²SCAN", "program": "dft", "energy_above_hull_meV_per_atom": 31, "magnetic_order": "none"}, "notes_on_the_results": {"notes": ["The plasma frequency is 6.28 eV in the ab plane and 6.40 along c, with a root mean square of 6.32. On their own k-mesh, these sums have 0.32 states per eV and atom at the Fermi level.", "The resistivity times λ is 11.3 × 10⁻¹⁶ Ω m² in the ab plane and 12.8 along c, with a harmonic mean of 11.8."]}, "run_times": {"this_property": ["r²SCAN single point with band energies (10 atoms, 288 k-points, bands at 63 k-points): 21 s on 4 vCPUs (AMD EPYC).", "r²SCAN single point with band energies, 9 runs (10 atoms, 288 k-points): from 7 s (bands at 144 k-points) to 29 s (bands at 992 k-points) on 16 vCPUs (AMD EPYC), summing to 2.9 min.", "BoltzTraP2, band interpolation and Boltzmann transport, 5 runs (10 atoms): from 15 s (8 bands, 330 irreducible k-points) to 47 s (9 bands, 1,984 irreducible k-points) on 4 vCPUs (AMD EPYC), summing to 2.0 min.", "Together these used 55 vCPU-minutes."]}}